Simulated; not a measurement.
{"formula": "GeRuS", "space_group": "Pmn2_1", "property": "Seebeck coefficient against doping and temperature", "of": {"carriers": "electrons"}, "method": {"name": "Boltzmann equation at a constant relaxation time, on r²SCAN's bands with spin–orbit coupling", "program": "The DFT code and BoltzTraP2 26.3.1", "known_error": "In our tests on 18 doped crystals with gaps under 1 eV in r²SCAN, it missed 76 measured coefficients by 24 μV/K in the median, and nine in ten by under 100. Our checks add no k-points between the lines that a note describes, so a value can occasionally be off by several times what they show, above all where many bands cross near an edge, as in a supercell."}, "notes": ["The undoped values hang on the gap, and the coefficient above all on the assumption that electrons and holes have the same relaxation time. At 300 K they hold only for a perfect crystal, since a real one's defects can outnumber so few carriers.", "Each mass is that of one parabolic band with as many electrons and the same conductivity or Seebeck coefficient. Those are of the electrons alone, and count the undoped crystal's own among them.", "The values without an axis are for grains of all orientations side by side.", "While one sign of carrier conducts, the coefficient depends on how the relaxation time changes with energy, and not on its length. The second set of values has scattering in proportion to the density of states, which in doped crystals missed measurements by more, nearly always falling short, and sometimes had the wrong sign.", "Doping only moves the Fermi level in the static crystal's bands, which is crude at 10²¹ per cm³. Phonon drag and polarons are left out, and whether the crystal can be so doped or so heated isn't calculated."], "caution": "Some of these results are doubtful; see the notes after them.", "values": {"net_doping_per_cm3": [1e+18, 1e+19, 1e+20, 1e+21], "seebeck_coefficient_microvolt_per_K": {"300 K": [-581, -384, -204, -84], "600 K": [-634, -503, -311, -145], "900 K": [-172, -423, -368, -186]}, "seebeck_coefficient_with_scattering_by_density_of_states_microvolt_per_K": {"300 K": [-506, -310, null, -50], "600 K": [-548, -425, -237, -88], "900 K": [null, -343, -292, -122]}, "seebeck_coefficient_by_axis_microvolt_per_K": {"a": {"300 K": [null, null, null, -94], "600 K": [-677, -507, -316, -157], "900 K": [-408, -508, -379, -197]}, "b": {"300 K": [null, null, null, -83], "600 K": [null, null, null, -138], "900 K": [null, -342, -362, -170]}, "c": {"300 K": [-578, -382, -201, -70], "600 K": [-591, -489, -296, -130], "900 K": [-56, -361, -354, -177]}}, "conductivity_over_relaxation_time_1e18_per_ohm_m_s": {"300 K": [null, null, 1.9, 18], "600 K": [0.02, 0.18, 1.8, 18], "900 K": [0.15, 0.24, 1.8, 18]}, "conductivity_over_relaxation_time_by_axis_1e18_per_ohm_m_s": {"a": {"300 K": [null, null, null, 24], "600 K": [0.027, 0.26, 2.5, 26], "900 K": [0.17, 0.32, 2.6, 27]}, "b": {"300 K": [null, null, null, 12], "600 K": [null, null, null, 11], "900 K": [0.11, 0.15, 1.0, 10]}, "c": {"300 K": [0.022, 0.22, 2.1, 18], "600 K": [0.022, 0.2, 1.9, 18], "900 K": [0.18, 0.25, 1.8, 17]}}, "undoped_seebeck_coefficient_microvolt_per_K": {"300 K": null, "600 K": null, "900 K": -122}, "undoped_seebeck_coefficient_with_scattering_by_density_of_states_microvolt_per_K": {"300 K": null, "600 K": null, "900 K": null}, "undoped_seebeck_coefficient_by_axis_microvolt_per_K": {"a": {"300 K": null, "600 K": -416, "900 K": -377}, "b": {"300 K": null, "600 K": null, "900 K": null}, "c": {"300 K": 322, "600 K": 116, "900 K": -3}}, "undoped_conductivity_over_relaxation_time_1e18_per_ohm_m_s": {"300 K": 2.7e-06, "600 K": 0.0078, "900 K": 0.15}, "undoped_conductivity_over_relaxation_time_by_axis_1e18_per_ohm_m_s": {"a": {"300 K": null, "600 K": 0.0076, "900 K": 0.16}, "b": {"300 K": null, "600 K": 0.0056, "900 K": 0.11}, "c": {"300 K": 3.9e-06, "600 K": 0.01, "900 K": 0.18}}, "undoped_carriers_of_each_sign_per_cm3": {"300 K": 67000000000000.0, "600 K": 2.2e+17, "900 K": 4.9e+18}, "fermi_level_above_the_conduction_band_bottom_eV": {"300 K": [-0.11, -0.05, 0.02, 0.16], "600 K": [-0.28, -0.16, -0.03, 0.14], "900 K": [-0.34, -0.28, -0.11, 0.11]}, "conductivity_mass_in_electron_masses": {"300 K": [null, null, 1.5, 1.5], "600 K": [1.5, 1.5, 1.5, 1.5], "900 K": [1.6, 1.6, 1.6, 1.6]}, "seebeck_mass_in_electron_masses": {"300 K": [2.0, 2.0, 2.1, 2.9], "600 K": [2.5, 2.5, 2.6, 2.9], "900 K": [2.7, 2.7, 2.7, 2.8]}, "highest_power_factor_over_relaxation_time_1e10_W_per_m_K2_s": {"300 K": null, "600 K": 39, "900 K": 61}, "doping_at_that_power_factor_per_cm3": {"300 K": null, "600 K": 1e+21, "900 K": 1e+21}, "seebeck_coefficient_at_that_power_factor_microvolt_per_K": {"300 K": null, "600 K": -145, "900 K": -186}, "with_a_coefficient_of_at_least_100_microvolt_per_K": {"highest_power_factor_over_relaxation_time_1e10_W_per_m_K2_s": {"300 K": null}, "doping_at_that_power_factor_per_cm3": {"300 K": null}, "seebeck_coefficient_at_that_power_factor_microvolt_per_K": {"300 K": null}}, "gap_of_these_bands_eV": 0.7}, "structure": {"cell": {"a": 8.892, "b": 6.09, "c": 5.286}, "sites": [["Ge", "2a", 0, 0.1053, 0], ["Ge", "4b", 0.1599, 0.6051, 0.1683], ["Ru", "2a", 0, 0.7513, 0.811], ["Ru", "4b", 0.1678, 0.2412, 0.3454], ["S", "2a", 0, 0.3654, 0.657], ["S", "4b", 0.1737, 0.869, 0.5116]], "relaxed_in": "r²SCAN", "starting_structure": "a calculated one from the Alexandria database"}, "ground_state": {"method": "r²SCAN", "program": "dft", "energy_above_hull_meV_per_atom": 0, "magnetic_order": "none"}, "notes_on_the_results": {"notes": ["The undoped crystal's own electrons and holes change the coefficient by 10 μV/K or more up to 10¹⁸ per cm³ at 600 K and up to 10¹⁹ at 900 K, and the second set's often at heavier doping and lower temperature too. Those values hang on the gap, and on giving electrons and holes the same relaxation time. r²SCAN usually makes a gap too narrow.", "The bands have a gap of 0.70 eV, against a gap of 0.76 eV without spin–orbit coupling.", "Within 0.3 eV of their bottom, the conduction bands have minima at a point near k = (0.19, 0.02, 0) (2 valleys, in one spin–orbit branch), at a point near k = (0.19, 0, 0) (2 valleys, in one spin–orbit branch, 0.05 eV higher), at Γ (one valley, 0.14 eV higher), at Γ (one valley, 0.23 eV higher) and further off at other points. Here k is in the reciprocal axes of the conventional cell. Valleys with a barrier of under 15 meV between them count as one. Where the coupling parts the spins, a valley that is named for a point may lie beside it. Where two bands cross, the interpolation can make the crossing look like a valley.", "The sums count the calculated bands' states within 1.2 eV of the band edges, with BoltzTraP2's limit on the Fermi function's argument (fd._FD_XMAX) set to 60. For the second set, our script finds the mean squared velocity at each energy in bins of 0.005 meV, on up to eight randomly shifted k-meshes.", "BoltzTraP2 interpolated the bands from 533 k-points that symmetry leaves distinct, and misses further points near the edges by about 1 meV. The crystal's lattice planes lie up to 8.9 Å apart, so each k-point near a band edge was put on a line of 12 across the zone, at right angles to those planes. As a check, the sums were repeated with lines of half as many, and with a Fourier series that is smoother from one line to the next, each time with other random shifts. That changes the given tables of Seebeck coefficients and conductivities by 5% or less, with a coefficient's size taken as at least 86 μV/K and at most 500. Any that it changes by over 5%, or doesn't give, is null, as is an axis's coefficient wherever its conductivity is. So is any mass or power factor that rests on one, or itself changes by over 10%, or whose best doping isn't settled.", "The highest power factor is sought among the dopings of 10¹⁷ to 10²¹ per cm³ that give the coefficient the carriers' own sign, and leave the Fermi level within 0.5 eV of the gap. At 600 and 900 K it is still rising at one of those limits.", "The remaining notes are on the crystal's structure and ground state.", "At its size, the gap in r²SCAN is typically 20 to 40% too narrow, by our tests, and can be under half the real one."]}, "run_times": {"this_property": ["r²SCAN+SOC single point with band energies, 3 runs (18 atoms, 72 k-points): from 42 s (bands at 36 k-points) to 1.8 min (bands at 151 k-points) on 16 vCPUs (AMD EPYC), summing to 3.6 min.", "r²SCAN+SOC single point with band energies, 2 runs (18 atoms, 72 k-points): 5.5 min (bands at 154 k-points) and 6.9 min (bands at 153 k-points) on 16 vCPUs (Intel Xeon).", "BoltzTraP2, band interpolation and Boltzmann transport, 3 runs (18 atoms, 34 bands): from 29 s to 34 s (both of those: 533 irreducible k-points) on 4 vCPUs (AMD EPYC), summing to 93 s.", "BoltzTraP2, band interpolation and search for valleys (18 atoms, 34 bands, 232 irreducible k-points): 3 s on 4 vCPUs (AMD EPYC).", "Together these used 4.4 vCPU-hours."]}}